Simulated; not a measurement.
{"formula": "Cu2HfTe2S", "space_group": "C2/m", "property": "point defect", "of": {"defect": "Tm on Cu's site", "site": ["Cu", "4i", 0.0536, 0, 0.1445]}, "method": {"name": "HSE06 supercell at one k-point, with the atoms held where r²SCAN left them after a search in PBEsol, and corrected for its size, with the 4f electrons of Tm held in the core, as many as Tm³⁺ has", "program": "VASP 6.6.1, with our DFT code for the band gap and the permittivities, and pydefect 0.10.1 for the correction", "known_error": "This sort of defect wasn't checked systematically, but donors' levels deeper than 0.1 eV were 0.3 eV from measured ones on average, and anion vacancies' 0.5 eV; any level at which the 4f shell of Tm gains or loses an electron is missing, and so is any charge that needs one; those tests had no host whose gap r²SCAN closes."}, "notes": ["The 4f electrons of Tm are held in the core, so any band edge, level or trapping that they would bring is left out.", "A shallow level's depth isn't the hybrid's own, since the model takes its mass and permittivity from the study in r²SCAN.", "The remaining notes are on the crystal's structure and ground state.", "r²SCAN puts Cu's and Ag's filled d levels too high, so such a compound's gap is typically 0.6 to 1.1 eV too narrow, and can close."], "caution": "Some of these results are doubtful; see the notes after them.", "structure": {"cell": {"a": 20.422, "b": 3.977, "c": 7.238, "beta": 103.85}, "sites": [["Cu", "4i", 0.0536, 0, 0.1445], ["Cu", "4i", 0.2872, 0, 0.5806], ["Hf", "4i", 0.3565, 0, 0.9692], ["Te", "4i", 0.0689, 0, 0.7899], ["Te", "4i", 0.2511, 0, 0.2164], ["S", "4i", 0.403, 0, 0.6972]], "relaxed_in": "r²SCAN", "starting_structure": "a calculated one from the Open Quantum Materials Database"}, "values": {"host_band_gap_eV": 0.4, "stable_charges": [2, 1, 0], "transition_levels": [{"charges": "+2/+1", "above_valence_band_eV": 0.29, "below_conduction_band_eV": 0.11, "kind": "shallow donor"}, {"charges": "+1/0", "above_valence_band_eV": 0.38, "below_conduction_band_eV": 0.03, "kind": "shallow donor"}]}, "ground_state": {"method": "r²SCAN", "program": "our DFT code", "energy_above_hull_meV_per_atom": 53, "magnetic_order": "none"}, "notes_on_the_results": {"notes": ["Charges from +2 to −2 were calculated, in a supercell of 48 atoms whose images lie 10.8 Å apart. There, at one mean-value k-point, away from Γ, VASP relaxed 23 defect structures with PBEsol, and then, with r²SCAN, the best at each charge that the defect held. A relaxation stops, often at its first step in the second functional, once it is predicted to gain under 4 meV more in the first or 8 meV in the second, and that gain is counted. One that runs out of steps may have up to 50 meV left. The size correction (after Kumagai and Oba) uses a static permittivity of 10 to 26 by axis, from our DFT code's perturbation theory with r²SCAN. That functional gives this crystal a direct gap of only 0.38 eV, so the permittivity is a rough one, from a coarse k-mesh that avoids the points of high symmetry. Of two sites it is on the one that is lowest at a charge of +2, by 1.15 eV in PBEsol. Its other charges were started only there, and on another site its levels may differ.", "VASP then ran HSE06 on two of the defect's structures and on the perfect cell, with the atoms held. Those are the states that were stable in r²SCAN or might become so, and the hybrid hasn't tested any other charge. The valence-band top is the perfect cell's highest level, moved by r²SCAN's step from its k-point to the true top, and the gap of 0.4 eV is HSE06's by our DFT code. Spin–orbit coupling is left out, and may narrow that gap by up to a few tenths of an eV.", "As the Fermi level rises through the gap, the defect's charge goes from +2 to +1, then 0. (+2/+1) is shallow: no deeper state of its electron was found, and a hydrogen-like model with a calculated band mass of 0.41 free-electron masses binds it by roughly 0.11 eV. (+1/0) is shallow: no deeper state of its electron was found, and a hydrogen-like model with a calculated band mass of 0.41 free-electron masses binds it by roughly 0.027 eV. No negative state was found to be stable in the gap.", "Counting from the valence-band top, the study from r²SCAN's energies, in the same gap, has (+2/+1) shallow, about 0.11 eV from the conduction-band bottom by a hydrogen-like model; (+1/0) shallow, about 0.027 eV from the conduction-band bottom by a hydrogen-like model.", "At a charge of +2, it has 2 S at 2.55 Å and 3 Te at 2.89 to 3.31 Å, where Cu had 2 S at 2.36 Å, 1 Cu at 2.64 Å and 2 Te at 2.66 Å (of which 1 Cu is now 3.48 Å away), and lies 1.2 Å off the site.", "With so narrow a gap in r²SCAN the bands are far from parabolic, so the band mass is rough, and so is a shallow level's depth. Only the nearest neighbours are listed, so longer bonds may be left out."]}, "run_times": {"this_property": ["Our DFT code, r²SCAN single point, 2 runs (12 atoms): 11 s (36 k-points) and 32 s (150 k-points) on 4 vCPUs (Intel Xeon).", "Our DFT code, r²SCAN single point with band energies, 2 runs (12 atoms, 96 k-points): 9 s (bands at 31 k-points) and 17 s (bands at 138 k-points) on 16 vCPUs (Intel Xeon).", "Our DFT code, r²SCAN single point with band energies, 4 runs (12 atoms): from 24 s (96 k-points, bands at 13 k-points) to 30 s (96 k-points, bands at 26 k-points) on 4 vCPUs (Intel Xeon), summing to 1.8 min.", "Our DFT code, HSE06 single point with band energies, 3 runs (12 atoms, 80 k-points): from 5.5 min (bands at 2 k-points) to 8.9 min (bands at 10 k-points) on 16 vCPUs (Intel Xeon), summing to 21 min.", "Our DFT code, HSE06 single point (12 atoms, 80 k-points): 3.6 min on 16 vCPUs (Intel Xeon).", "Our DFT code, r²SCAN DFPT permittivity and Born charges with their ground state (12 atoms, 36 k-points): 6.4 min on 16 vCPUs (Intel Xeon).", "Our DFT code, r²SCAN DFPT Γ-point phonons with their ground state (12 atoms, 36 k-points): 25 min on 16 vCPUs (Intel Xeon).", "pydefect, finite-size charge corrections, 22 runs: 1 to 3 s each on 4 vCPUs (AMD EPYC), summing to 52 s.", "Its runs, timed or not, include those on the perfect crystal, and the semilocal search for the defect's structures."]}}